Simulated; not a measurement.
{"formula": "LaYTeS", "space_group": "R3m", "property": "orbital make-up of the electronic states", "method": {"name": "r²SCAN+rVV10, with Löwdin's projections of the states", "program": "our DFT code", "known_error": "In our tests on 61 crystals, our DFT code and VASP agreed within 0.05 eV on a centre and 1 point on a share nine times in ten, but another choice of orbitals often changes a share by 10 to 60% of itself, and typically moves a centre by 0.1 eV, or by 0.3 for an early metal's d and 0.7 for a metal's p."}, "notes": ["Our DFT code projects the states on free atoms' orbitals, made orthogonal by Löwdin's method, and our own script averages over energy, so counts and shares are approximate.", "A shell's centre is the mean energy of the middle 80% of its filled states, over all its element's atoms, and its marks are the means around their 10% and 90% points. Its count includes its share of the bonds, so a formally empty shell has one too.", "Energies are from the Fermi level, and states are counted down to −12 eV, or −17 for La 5d, Y 4d, Te 5s, Te 5p and S 3p. A shell may have gaps between its marks, so its centre is a mean and needn't be a level. Weight in a distant band can pull a mark far out, and the centre too.", "Densities of states are of both spins, and are converged to about 5%, except beside narrow peaks and in dips. Those at the Fermi level are averaged over about 0.1 eV, so beside a steep edge they take in its tail.", "The rest of the states lies in shells that aren't named, such as most elements' outer s, or in no orbital, as between the atoms. Most metals' empty p shells aren't projected on, so their neighbours' counts and shares take in part of that weight.", "The d shells of La and Y are wide enough to take in part of the neighbours' states, so their weight in the filled states and at the Fermi level can be too high.", "The f shell of La is empty in the free atom, so its count is mixed in from other states, and its weight in the filled states and at the Fermi level depends much on the projection.", "These states are calculated without spin–orbit coupling, which would split Te 5p."], "structure": {"cell": {"a": 4.109, "c": 22.176}, "sites": [["La", "3a", 0, 0, 0], ["Y", "3a", 0, 0, 0.194], ["Te", "3a", 0, 0, 0.4346], ["S", "3a", 0, 0, 0.5935]], "relaxed_in": "r²SCAN+rVV10", "starting_structure": "a calculated one from the Alexandria database"}, "values": {"filled_shells": {"La 5d": {"electrons_per_atom": 2.2, "centre_eV": null, "lower_mark_eV": null, "upper_mark_eV": -0.6}, "La 4f": {"electrons_per_atom": 0.2, "centre_eV": -2.65, "lower_mark_eV": -5.4, "upper_mark_eV": -0.4}, "Y 4d": {"electrons_per_atom": 2.1, "centre_eV": null, "lower_mark_eV": null, "upper_mark_eV": -0.6}, "Te 5s": {"electrons_per_atom": 1.6, "centre_eV": -12.15, "lower_mark_eV": -12.4, "upper_mark_eV": -11.7}, "Te 5p": {"electrons_per_atom": 4.5, "centre_eV": -3.75, "lower_mark_eV": -5.3, "upper_mark_eV": -2.7}, "S 3p": {"electrons_per_atom": 4.5, "centre_eV": -5.26, "lower_mark_eV": -6.0, "upper_mark_eV": -4.1}}, "states_at_the_fermi_level_per_eV_per_atom": 0.14, "mean_states_per_eV_per_atom_in_ranges_from_the_fermi_level": {"−1.5 to 0 eV": 0.33, "−0.3 to 0 eV": 0.11, "0 to 0.3 eV": 0.38, "0 to 1.5 eV": 1.0}, "shares_at_the_fermi_level_percent": {"La 5d": 49, "Y 4d": 27, "La 4f": 9, "Te 5p": 4, "S 3p": 3, "the rest": 9}, "states_at_the_fermi_level_per_eV_per_atom_of_its_element": {"La 5d": 0.28, "La 4f": 0.048, "Y 4d": 0.15, "Te 5s": 0.002, "Te 5p": 0.02, "S 3p": 0.016}}, "ground_state": {"method": "r²SCAN+rVV10", "program": "our DFT code", "energy_above_hull_meV_per_atom": 53, "magnetic_order": "none"}, "notes_on_the_results": {"notes": ["Part of La 5d lies far down, among the s bands, which pull its lower mark down to −9.4 eV, and can pull its centre too, which comes out at −3.33 eV, so neither is given as a value.", "Part of Y 4d lies far down, among the s bands, which pull its lower mark down to −9.1 eV, and can pull its centre too, which comes out at −3.17 eV, so neither is given as a value.", "Within 1.5 eV of the Fermi level the density of states, per eV and atom and averaged over about 0.1 eV, is highest (3.22) at the upper end of that range. Within 1.5 eV of the Fermi level it is lowest (0.088) at −0.10 eV."]}, "run_times": {"this_property": ["Our DFT code, r²SCAN+rVV10 single point with density of states (4 atoms, 10×10×10 k-mesh, 19×19×19 k-mesh for the density of states): 30 s on 16 vCPUs (AMD EPYC)."]}}